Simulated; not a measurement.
{"formula": "KLi4Cu3F12", "space_group": "Im-3", "property": "electric field gradients and quadrupole couplings", "method": {"name": "r²SCAN", "program": "dft", "known_error": "In our tests on 74 crystals, none a known magnet or with a U, 83 quadrupole couplings lay typically 10% from the measured ones, but small ones can be far off, and in four salts with nearly degenerate d orbitals Fe's Mössbauer splittings were mostly 1.6 to 3 times too large."}, "notes": ["The gradients are for atoms at rest. Vzz is the tensor's principal value of largest size. A coupling is the size of eQVzz/h, for the isotope's tabulated quadrupole moment Q (Stone, IAEA, INDC(NDS)-0833, 2021).", "The gradients are those of the magnetic state, whose order, uneven filling of the orbitals or slight distortion can give a site a gradient or an asymmetry that the structure's symmetry forbids. Where it makes a site's atoms differ, the largest is given. An NQR line leaves out the hyperfine field of that order, which would split it.", "The remaining notes are on the crystal's structure and ground state.", "Without a U, r²SCAN can turn an insulating oxide or halide with moments into a metal.", "r²SCAN can give a metal moments that are too large, or that the real one lacks, and can choose the wrong order."], "caution": "Some of these results are doubtful; see the notes after them.", "structure": {"cell": {"a": 7.452}, "sites": [["K", "2a", 0, 0, 0], ["Li", "8c", 0.25, 0.25, 0.25], ["Cu", "6b", 0, 0.5, 0.5], ["F", "24g", 0, 0.173, 0.3223]], "relaxed_in": "r²SCAN", "starting_structure": "a calculated one from the Alexandria database"}, "values": {"sites": {"K": {"Vzz_1e21_V_per_m2": 0.0}, "Li": {"Vzz_1e21_V_per_m2": 0.05, "asymmetry": 0.0, "isotope": "7Li", "quadrupole_coupling_size_MHz": 0.053, "highest_NQR_line_MHz": 0.026}, "Cu": {"Vzz_1e21_V_per_m2": -17.3, "asymmetry": 0.04, "Vzz_axis": "along ⟨100⟩", "isotope": "63Cu", "quadrupole_coupling_size_MHz": 91.9, "highest_NQR_line_MHz": 46.0}, "F": {"Vzz_1e21_V_per_m2": 11.9, "asymmetry": 0.27}}}, "ground_state": {"method": "r²SCAN", "program": "dft", "energy_above_hull_meV_per_atom": 28, "magnetic_order": "ferromagnetic", "kind_of_order_is_decided_in_this_method": false}, "notes_on_the_results": {"notes": ["Among the atoms of Cu, Vzz lies along 3 different directions.", "By Löwdin's projections, Cu's d orbitals hold 9.11 electrons, and dxy + dx²−y² − (dxz + dyz)/2 − dz² is −0.77, with z along the axis of Vzz. These counts move charge from anions to cations, so they compare only between sites with like neighbours, and to about 0.03 electron. A positive imbalance makes Vzz more positive, but uneven p orbitals, which aren't counted, often outweigh it.", "At Li and F, a coarser mesh of k-points may change the gradient by up to a quarter, or by 0.04 × 10²¹ V/m² where it is small.", "The remaining notes are on the crystal's structure and ground state.", "The magnetic order is undecided, since the lowest states are too close to rank with confidence.", "The ground state's Fermi level lies less than 0.1 eV above a gap of about 0.5 eV, with 2 electrons between them for every 20 atoms, and less than 0.1 eV below a gap of about 1.7 eV, with 1 hole between them for every 20 atoms. A functional without exact exchange, or a high symmetry, can spread out a carrier that the real crystal traps."]}, "run_times": {"this_property": ["r²SCAN single point with electric field gradients, 2 runs (20 atoms, spin-polarised): 25 s (8×8×8 k-mesh) and 46 s (864 k-points) on 16 vCPUs (Intel Xeon).", "r²SCAN single point (20 atoms, 8×8×8 k-mesh, spin-polarised): 32 s on 16 vCPUs (Intel Xeon).", "Together these used 27 vCPU-minutes."]}}